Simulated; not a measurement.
{"formula": "Sr3CaFe4O12", "space_group": "Amm2", "property": "surface energy and work function", "of": {"face": "(1 0 0)", "terminations": ["Sr2O2, with Fe2O3 at 1.90 Å beneath it as cut", "Fe2O3, with O at 0.11 Å beneath it as cut"]}, "method": {"name": "r²SCAN on a slab", "program": "dft", "known_error": "In our r²SCAN tests on four faces of Fe and Ni, work functions were 0.25 to 1.0 eV too low, and Fe's mean surface energy matched measurement; other magnets' are untested."}, "notes": ["The slab was started in the crystal's magnetic order, and no other was tried at the face.", "The surface stress is rough: in our test on one face of a metal, it went from 0.8 to 1.9 N/m with the mesh and the thickness.", "The moments are sizes, for each element's outermost atoms, however deep those lie. Each is within a sphere whose radius is about 0.4 of its atom's shortest bond, so a change in that bond at the face changes the value by that alone.", "The cut breaks 27.6 Sr–O (2.64 to 2.80 Å) and 6.9 Fe–O (1.92 Å) bonds per nm², for the two new faces together.", "The slab's two sides differ, so its energy and stress are their means, and any pair of numbers is in the order of the terminations.", "The slab's atoms weren't shaken in DFT, so any distortion that orders the orbitals at the face may have been missed. In our tests with a U on six faces whose ions have a choice of orbitals, shaking lowered two surface energies, by 12 and 23%.", "The slab is bare and stoichiometric. A learned potential (PET-OMat) chose its cut and starting positions, from which r²SCAN relaxed it, with its middle held. A reconstruction may have been missed, and no other thickness was tried.", "The remaining notes are on the crystal's structure and ground state.", "Without a U, r²SCAN can turn an insulating oxide or halide with moments into a metal.", "r²SCAN can give a metal moments that are too large, or that the real one lacks, and can choose the wrong order."], "caution": "Some of these results are doubtful; see the notes after them.", "structure": {"cell": {"a": 7.609, "b": 7.61, "c": 7.623}, "sites": [["Sr", "2a", 0, 0, 0], ["Sr", "2a", 0, 0, 0.4993], ["Sr", "2b", 0.5, 0, 0.5003], ["Ca", "2b", 0.5, 0, 0.0025], ["Fe", "8f", 0.2518, 0.2499, 0.2501], ["O", "4c", 0.2415, 0, 0.2487], ["O", "4c", 0.2655, 0, 0.7544], ["O", "4d", 0, 0.2395, 0.7496], ["O", "4e", 0.5, 0.2362, 0.2467], ["O", "8f", 0.2533, 0.2491, 0.9999]], "relaxed_in": "r²SCAN", "starting_structure": "a calculated one from the Materials Project", "slab": {"atoms": 40, "thickness_A": 15.2, "surface_cell": {"a": 5.39, "b": 5.39, "gamma": 90.1}}}, "values": {"mean_surface_energy_J_per_m2": 1.17, "work_function_eV": [2.81, 5.89], "mean_tensile_surface_stress_averaged_over_directions_N_per_m": 2.6, "outer_atoms_move_out_from_slab_middle_A": [{"Sr": -0.18, "O": 0.01}, {"O": 0.01, "Fe": -0.03}], "moment_within_spheres_of_topmost_atoms_μB": [{"Fe": 3.12}, {"Fe": 3.29}], "their_moment_within_spheres_in_the_crystal_μB": [{"Fe": 3.11}, {"Fe": 3.11}]}, "ground_state": {"method": "r²SCAN", "program": "dft", "energy_above_hull_meV_per_atom": 10, "magnetic_order": "ferromagnetic"}, "notes_on_the_results": {"notes": ["In r²SCAN+U (U = 2.5 eV on Fe) the crystal is a metal. Here it's relaxed and cut without the U, which our slabs keep only for closed shells, or for magnets with a clear gap. The slab's d or f electrons may still have settled in other orbitals than the crystal's, which isn't checked directly.", "Another cut of this face gives 1.14 J/m², as the mean of its two sides.", "The remaining notes are on the crystal's structure and ground state.", "The crystal's relaxation began in space group Pm with 20 atoms in the primitive cell, and ended within 0.03 Å of the higher symmetry of space group Amm2."]}, "run_times": {"this_property": ["The learned potential PET-OMat, first guess at the structure, which DFT may not use (20 atoms): 10 s on 4 vCPUs (AMD EPYC).", "The learned potential PET-OMat, screening and relaxations of candidate slabs, 4 runs: from 50 s (at most 96 atoms, 1 face) to 2.4 min (at most 96 atoms, 10 faces) on 16 vCPUs (Intel Xeon), summing to 5.7 min.", "r²SCAN relaxation in a fixed cell, 5 runs (spin-polarised, cell with vacuum, 6 steps): from 3.6 min (40 atoms, 35 k-points) to 8.3 min (80 atoms, 20 k-points) on 16 vCPUs (Intel Xeon), summing to 29 min.", "r²SCAN single point, 8 runs (spin-polarised): from 2.6 min (20 atoms, 1,089 k-points) to 15 min (80 atoms, 48 k-points, cell with vacuum) on 16 vCPUs (Intel Xeon), summing to 53 min.", "Together these used 24 vCPU-hours.", "These runs were for 5 cuts of its faces together."]}}